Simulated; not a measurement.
{"formula": "In2SiSeS2", "space_group": "C2/m", "property": "spin–orbit splittings at the band edges", "method": {"name": "r²SCAN with spin–orbit coupling", "program": "dft", "known_error": "In our tests on 11 semiconductors with no atom heavier than tellurium, r²SCAN's split-off energies were typically 5% under the measured ones (in Carrier and Wei, arXiv:cond-mat/0403409), while its gaps are usually too narrow, and its spin splittings have had only one test against measurement (Sakano et al., arXiv:1205.3005)."}, "notes": ["The bands, and so the gap, were made self-consistent with spin–orbit coupling, with no atom moved.", "The crystal has an inversion, which with time reversal keeps every level twofold, so no band's spins are split.", "Coordinates of k are in the reciprocal axes of the conventional cell."], "caution": "The crystal's structure or ground state is in some doubt; see the notes after the results.", "structure": {"cell": {"a": 12.191, "b": 6.581, "c": 9.12, "beta": 121.09}, "sites": [["In", "4i", 0.1176, 0, 0.4053], ["In", "4i", 0.2938, 0, 0.1717], ["Si", "4i", 0.3899, 0, 0.8285], ["Se", "4i", 0.4097, 0, 0.5965], ["S", "4g", 0, 0.2542, 0], ["S", "4i", 0.1981, 0, 0.7644]], "relaxed_in": "r²SCAN+rVV10", "starting_structure": "a calculated one from the Open Quantum Materials Database"}, "values": {"r²SCAN_gap_without_the_coupling_eV": 1.13, "r²SCAN_gap_with_the_coupling_eV": 1.12, "valence_top_at": "near k = (0.12, 0.51, −0.01)", "conduction_bottom_at": "near k = (0, 0.57, 0.01)", "valence_spin_splitting_meV": 0, "valence_spin_splitting_coefficient_α_eV_Å": 0, "conduction_spin_splitting_meV": 0, "conduction_spin_splitting_coefficient_α_eV_Å": 0}, "ground_state": {"method": "r²SCAN+rVV10", "program": "dft", "energy_above_hull_meV_per_atom": 132, "magnetic_order": "none"}, "notes_on_the_results": {"notes": ["Without the coupling, neither edge is a threefold level that lies clear of the other bands, so no split-off energy is given.", "The remaining notes are on the crystal's structure and ground state.", "At its size, the gap in r²SCAN+rVV10 is typically 20 to 40% too narrow, by our tests, and can be under half the real one."]}, "run_times": {"this_property": ["r²SCAN single point, 2 runs (12 atoms): 10 s (36 k-points) and 20 s (120 k-points) on 4 vCPUs (AMD EPYC).", "r²SCAN single point with band energies (12 atoms, 36 k-points, bands at 79 k-points): 10 s on 16 vCPUs (AMD EPYC).", "r²SCAN single point with band energies, 3 runs (12 atoms, 36 k-points): from 10 s (bands at 11 k-points) to 15 s (bands at 26 k-points) on 4 vCPUs (AMD EPYC), summing to 39 s.", "r²SCAN+SOC single point with band energies (12 atoms, 36 k-points, with a search for the band edges over many further k-points): 12 s on 16 vCPUs (AMD EPYC).", "Together these used 10 vCPU-minutes."]}}